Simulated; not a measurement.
{"formula": "HoCuS2", "space_group": "Pnma", "property": "point defect", "of": {"defect": "Zr on Ho's site"}, "method": {"name": "r²SCAN supercell at one k-point, searched from several starting structures in PBEsol, corrected for its size, and set against HSE06's band edges", "program": "VASP 6.6.1, with our DFT code for the band edges and the permittivity, and pydefect 0.10.1 for the correction"}, "notes": ["Charges from +1 to −3 were calculated, in a supercell of 64 atoms whose images lie 10.0 Å apart. There, at one mean-value k-point, away from Γ, VASP relaxed 21 defect structures with PBEsol, and then, with r²SCAN, the best at each charge that the defect held. A relaxation stops, often at its first step in the second functional, once it is predicted to gain under 4 meV more in the first or 8 meV in the second, and that gain is counted. One that runs out of steps may have up to 50 meV left. The size correction (after Kumagai and Oba) uses a static permittivity of 13.4 to 16.3 by axis.", "Aligned by the mean electrostatic potential, HSE06's valence-band top lies 0.63 eV below r²SCAN's, and its conduction-band bottom 0.09 eV above r²SCAN's, whose gap is 1.90 eV with the supercell's settings. The 4f electrons of Ho are held in the core, so any band edge, level or trapping that they would bring is left out. Unless it is said below, a deep level stays put while those edges move, so its depth changes by that edge's shift.", "Where Zr has a partly filled d or f shell, its levels are less sure, since r²SCAN misplaces such a shell.", "The remaining notes are on the crystal's structure and ground state.", "Ho is calculated as trivalent, with its 4f electrons held in the core, so their moment and levels are left out. Its PAW file is pslibrary's, regenerated with an added f projector that was set by agreement with VASP.", "r²SCAN puts Cu's and Ag's filled d levels too high, so such a compound's gap is typically 0.6 to 1.1 eV too narrow, and can close."], "caution": "Some of these results are doubtful; see the notes after them.", "values": {"host_band_gap_eV": 2.63, "stable_charges": [1, 0], "further_charges_may_be_stable": true, "transition_levels": [{"charges": "+1/0", "above_valence_band_eV": 1.79, "below_conduction_band_eV": 0.84, "kind": "electron localised at the defect"}], "formation_energy_with_fermi_level_at_valence_band_top_eV": {"+1": -0.83, "0": 0.95, "-1": 3.59, "-2": 6.39, "-3": 9.48}, "formation_energy_with_fermi_level_in_mid_gap_eV": 0.48, "growth_for_these_energies": {"favours_the_defect": "most", "chemical_potentials_from_elements_at_0_K_eV": {"Zr": -3.76, "Ho": -4.79}, "in_equilibrium_with": ["elemental Cu", "solid Ho₂S₃ (structure by analogy)", "solid Cu₄Zr₇S₁₆ (structure by analogy)"]}, "unpaired_electrons_outside_4f_shells": {"+1": 0, "0": 1}, "capture_of_a_carrier": {"charge_before": 0, "captures": "hole", "zero_phonon_line_eV": 1.79, "relaxation_energy_eV": 0.25, "mean_phonon_energy_meV": 31, "huang_rhys_factor": 8.0, "classical_barrier_to_nonradiative_capture_eV": 2.38, "emission_peak_if_radiative_eV": 1.54, "emission_width_at_300_K_eV": 0.28}}, "structure": {"cell": {"a": 13.345, "b": 3.925, "c": 6.225}, "sites": [["Ho", "4c", 0.1342, 0.25, 0.0009], ["Cu", "4c", 0.4562, 0.25, 0.1225], ["S", "4c", 0.2965, 0.25, 0.258], ["S", "4c", 0.4606, 0.25, 0.7452]], "relaxed_in": "r²SCAN", "starting_structure": "a measured one from the Crystallography Open Database"}, "ground_state": {"method": "r²SCAN", "program": "our DFT code", "energy_above_hull_meV_per_atom": 0, "magnetic_order_without_4f_moments": "none"}, "notes_on_the_results": {"notes": ["At the level (+1/0) the electron is localised on a single Zr (one with 6 S neighbours). Its energy is taken from the orbital that it fills, in the distorted cell with that orbital empty, since r²SCAN would spread it out, and moves with the conduction-band bottom from r²SCAN to HSE06. It isn't known whether the defect can turn negative, since no starting structure put a second electron into the first one's distortion.", "At a charge of +1, it has 6 S at 2.52 to 2.70 Å, where Ho had 6 S at 2.64 to 2.79 Å. At a charge of 0 the defect has the localised electron. 63% of its orbital is on one Zr. The Zr's 6 bonds to S, of 2.52 to 2.70 Å, lengthen by between 0.00 and 0.05 Å.", "At a charge of 0 the defect can capture a hole from the valence-band top, which frees 1.79 eV. The atoms then move, by 2.0 amu^½ Å in mass-weighted distance, and give 0.25 eV to phonons, so the emission peaks at 1.54 eV. Of that relaxation, 0.11 eV is the correction for the cell's size, mostly for the ions' polarisation beyond it. The motion and its forces are only those within the cell. By the forces that set off that motion, the phonons' mean energy is 31 meV, and so the Huang–Rhys factor is 8.0. That makes the band 0.21 eV wide at half its height in the cold, and 0.28 eV at 300 K. The two states' parabolas cross 2.4 eV up, which is the classical barrier to capture without light. Any error in HSE06's gap passes into these energies. Stiff modes rule the phonons' mean energy, so the Huang–Rhys factor is a lower bound. In our tests in GaN, this method's emission peaks were 0.15 to 0.9 eV too low.", "With the Fermi level less than 0.83 eV above the valence-band top its energy is below zero, so it would form until it had pushed the Fermi level back.", "Only the nearest neighbours are listed, so longer bonds may be left out. HSE06 often makes so wide a gap too narrow, by a few tenths of an eV or, in the widest, by over 2 eV, so levels may lie further from one edge or both than is given, and one just inside the true gap may be missed. The edges' error also passes into the formation energies of charged states, and of those with a shallow or localised carrier."], "on_the_method": {"known_error": "Twenty donors' levels were 0.15 eV from measured ones on average, but the seven deeper than 0.1 eV were 0.4 off and the worst 1.4; formation energies were 0.5 eV off for Schottky and Frenkel pairs, nearly all in halides, and a like calculation of neutral oxygen vacancies was 0.8 eV off."}}, "run_times": {"this_property": ["Our DFT code, r²SCAN single point (16 atoms, 30 k-points): 13 s on 4 vCPUs (AMD EPYC).", "Our DFT code, HSE06 single point with band energies (16 atoms, 30 k-points, bands at 4 k-points): 3.0 min on 16 vCPUs (AMD EPYC).", "Our DFT code, r²SCAN single point with band energies (16 atoms, 64 k-points, bands at 4 k-points): 20 s on 4 vCPUs (AMD EPYC).", "Our DFT code, r²SCAN DFPT Γ-point phonons, permittivity and Born charges with their ground state (16 atoms, 48 k-points, 384-point k-mesh for the field's response in a reduced basis): 8.2 min on 16 vCPUs (AMD EPYC).", "pydefect, finite-size charge corrections, 29 runs: 2 to 4 s each on 4 vCPUs, summing to 64 s.", "Its runs, timed or not, include those on the perfect crystal, and any on an element, but not those behind its hull of competing phases."]}}